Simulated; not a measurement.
{"formula": "CaRhAuGa2", "space_group": "P4/nmm", "property": "optical response and colour of a metal", "method": {"name": "r²SCAN", "program": "dft", "known_error": "In our tests on 21 metals, its reflectance near 633 nm missed the measured one by 4 percentage points in the median, but by 19 to 28 in copper, TiN and AuAl₂, and in an earlier test by 38 in VN."}, "notes": ["The spectrum is that of independent particles, without local fields or spin–orbit coupling. The free electrons' damping isn't calculated, but taken as 0.1 eV. The transitions between bands are smeared by 0.1 eV, and their lifetimes, which would smooth peaks and dips, are left out.", "A reflectance is a flat surface's at normal incidence, and the colour is that of its mirror reflection in daylight. They and ε are means over polarisations. The film is free-standing and has that mean ε, and the sunlight is AM1.5G. The sphere is far smaller than the wavelength, and a value for a range is a mean over photon energy.", "r²SCAN puts the filled d bands of Au too high, so any transitions from them begin too low, in a true metal by some tenths of an eV.", "The lowest plasmon is taken as the first energy at which ε₁ rises through zero with an ε₂ under 2, or under 5 if that zero is sharp. The strongest peak of energy loss can lie far higher. Over 8 eV ε₁ often grazes zero, so the plasmon can be many eV wide, and another zero could have counted. Its energy hasn't been tested against measurement."], "structure": {"origin_choice": 2, "cell": {"a": 4.453, "c": 9.72}, "sites": [["Ca", "2c", 0.25, 0.25, 0.251], ["Rh", "2c", 0.25, 0.25, 0.6117], ["Au", "2a", 0.75, 0.25, 0], ["Ga", "2b", 0.75, 0.25, 0.5], ["Ga", "2c", 0.25, 0.25, 0.8587]], "relaxed_in": "r²SCAN", "starting_structure": "a calculated one from the Open Quantum Materials Database"}, "values": {"unscreened_plasma_energy_of_free_electrons_eV": 4.98, "least_unscreened_plasma_energy_over_polarisations_eV": 3.85, "polarisation_of_plasmon_and_onset": "across c", "lowest_plasmon_eV": 12.09, "interband_onset_eV": null, "reflectance_percent": {"450 nm": 60, "550 nm": 62, "633 nm": 65, "650 nm": 65}, "permittivity_at_633_nm": {"ε1": -9.7, "ε2": 15}, "interband_ε2": {"0.5 eV": 80, "0.75 eV": 54, "1 eV": 45, "1.25 eV": 23, "1.5 eV": 17, "2 eV": 14, "3 eV": 7.0, "5 eV": 5.4}, "plasmonic_quality_−ε1/ε2_at_633_nm": 0.66, "colour_CIELAB": {"L*": 83, "a*": 0, "b*": 3, "C*": 3}, "sunlight_absorbed_by_an_opaque_piece_percent": 31, "daylight_through_a_10_nm_film_percent": 31, "width_of_hyperbolic_range_eV": 0.0, "absorption_of_a_small_sphere_in_water_um2_per_um3": {"400 to 700 nm": 24, "700 to 1350 nm": 4.7}, "mean_interband_ε2_from_800_to_2500_nm": 41}, "ground_state": {"method": "r²SCAN", "program": "dft", "energy_above_hull_meV_per_atom": 95, "magnetic_order": "none"}, "notes_on_the_results": {"notes": ["The free electrons' plasma energy is 4.98 eV (5.5 across c and 3.9 along c). The plasmon is given for light polarised across c, where the crystal conducts best. That polarisation's ε₁ first rises through zero at 4.24 eV, but with an ε₂ of 5.0 that is too damped to count as a plasmon. With such a loss a zero counts only if its width is under a fifth of its energy, and this one's width is 2.24 eV. The lowest zero that is sharp, or has little loss, is the plasmon at 12.09 eV.", "For light polarised across c, the ε₂ of the transitions between bands is already over 1 at 0.3 eV, the lowest energy that is looked at, so no onset is given. A clear window, in which it stays under 1 just above the plasmon, is looked for only where the plasmon lies under 5 eV.", "At 633 nm, by axis, ε is −7.5 + 15i across c and −14 + 13i along c. Depending on the polarisation, it reflects 61% across c and 72% along c, a contrast of 11 points.", "Between 0.5 and 5 eV, a small sphere of it in water absorbs with its most prominent peak at 3.68 eV, where its cross-section for each volume is 77 μm² per μm³ and ε is −2.5 + 3.8i for the polarisation that absorbs most. The sphere's plasmon needs ε₁ near −3.5 and a small ε₂.", "From 4.82 eV to 5.77 eV, ε₁ is negative for one polarisation and positive for another, and that is the widest of several such stretches. But to count as hyperbolic it has to be larger in size than ε₂ in both, and no such range is 0.05 eV wide. Within that stretch it comes nearest at 5.32 eV, where ε is −0.81 + 5.2i across c and 1.1 + 4.9i along c."]}, "run_times": {"this_property": ["r²SCAN single point with independent-particle optics (10 atoms, 294 k-points, 147-point k-mesh for the optics, 152 bands, k·p interpolation between the k-points): 87 s on 4 vCPUs (Intel Xeon)."]}}